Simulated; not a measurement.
{"formula": "Cu3(SeO3)2F2", "space_group": "C2/m", "property": "orbital make-up of the electronic states", "method": {"name": "r²SCAN+U+rVV10 (U = 3 eV on Cu), with Löwdin's projections of the states", "program": "our DFT code", "known_error": "In our tests on eleven compounds of Cr to Ni, VASP's U, which acts on other orbitals than our DFT code's, gave the d states 1 to 9 points more of the valence edge, in one made the lowest empty state another band's, and moved the d states' centre up by up to 0.4 eV and the anion's p down by up to 0.6 in the five where those were compared, while another choice of orbitals often changes a share by 10 to 60% of itself."}, "notes": ["Our DFT code projects the states on free atoms' orbitals, made orthogonal by Löwdin's method, and our own script averages over energy, so counts and shares are approximate.", "A shell's centre is the mean energy of the middle 80% of its filled states, over all its element's atoms, and its marks are the means around their 10% and 90% points. Its count includes its share of the bonds, so a formally empty shell has one too.", "What a shell has below the lowest energy that is counted, as in the 2s bands of N, O and F, is left out, so its count can be short.", "Energies are from the valence-band top, and states are counted down to −12 eV. A shell may have gaps between its marks, so its centre is a mean and needn't be a level. Weight in a distant band can pull a mark far out, and the centre too.", "The U lowers the filled states of the shell that it acts on and raises the empty ones, so these figures depend on its size.", "The shares of the highest filled and the lowest empty state are means over any states that are degenerate with them. Those within 0.3 eV can differ, since a flatter band nearby can outweigh that state.", "The rest of the states lies in shells that aren't named, such as most elements' outer s, or in no orbital, as between the atoms. Most metals' empty p shells aren't projected on, so their neighbours' counts and shares take in part of that weight.", "These states are calculated without spin–orbit coupling, which would split Se 4p.", "The remaining notes are on the crystal's structure and ground state.", "In our tests on ten oxides and oxychlorides of divalent Cu, the gap in r²SCAN with a U missed measured ones by 0.4 eV on average, and was from 1.0 too narrow to 0.4 too wide.", "r²SCAN+U+rVV10 can choose the wrong magnetic order, or give one to a crystal that really has none."], "caution": "The crystal's structure or ground state is in some doubt; see the notes after the results.", "structure": {"cell": {"a": 8.704, "b": 6.206, "c": 6.666, "beta": 109.49}, "sites": [["Cu", "2a", 0, 0, 0], ["Cu", "4i", 0.4642, 0, 0.2454], ["Se", "4i", 0.1574, 0, 0.6955], ["O", "4i", 0.3502, 0, 0.8576], ["O", "8j", 0.0679, 0.1913, 0.8139], ["F", "4i", 0.3233, 0, 0.4034]], "relaxed_in": "r²SCAN+U+rVV10 (U = 3 eV on Cu)", "starting_structure": "a calculated one, made by putting other elements into a structure from the Materials Project or the Crystallography Open Database and relaxing it with the learned potential PET-OMat"}, "values": {"filled_shells": {"Cu 3d": {"electrons_per_atom": 9.2, "centre_eV": -2.98, "lower_mark_eV": -5.2, "upper_mark_eV": -1.0}, "Se 4p": {"electrons_per_atom": 2.1, "centre_eV": -4.9, "lower_mark_eV": -6.9, "upper_mark_eV": -1.2}, "O 2p": {"electrons_per_atom": 4.9, "centre_eV": -3.07, "lower_mark_eV": -6.7, "upper_mark_eV": -0.5}, "F 2p": {"electrons_per_atom": 5.7, "centre_eV": -2.42, "lower_mark_eV": -4.3, "upper_mark_eV": -0.9}}, "shares_within_0.3_eV_of_the_valence_band_top_percent": {"O 2p": 54, "Cu 3d": 27, "F 2p": 10, "Se 4p": 4, "the rest": 6}, "shares_within_0.3_eV_of_the_conduction_band_bottom_percent": {"Cu 3d": 62, "O 2p": 23, "Se 4p": 6, "F 2p": 2, "the rest": 7}, "shares_of_the_highest_filled_state_percent": {"O 2p": 70, "Cu 3d": 22, "F 2p": 5, "Se 4p": 1, "the rest": 2}, "shares_of_the_lowest_empty_state_percent": {"Cu 3d": 58, "O 2p": 25, "Se 4p": 8, "F 2p": 2, "the rest": 7}}, "ground_state": {"method": "r²SCAN+U+rVV10", "program": "our DFT code", "energy_above_hull_meV_per_atom": 68, "magnetic_order": "antiferromagnetic"}, "notes_on_the_results": {"notes": ["The remaining notes are on the crystal's structure and ground state.", "The electrons with a U may settle in several states, and this is the lowest that a search found in this cell."]}, "run_times": {"this_property": ["Our DFT code, r²SCAN+U+rVV10 single point with density of states (26 atoms, 75 k-points, 700-point k-mesh for the density of states, spin-polarised): 99 s on 16 vCPUs (AMD EPYC)."]}}